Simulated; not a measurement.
{"formula": "Na4ScPa3Te8", "space_group": "R-3m", "property": "magnetic ground state among collinear orders", "method": {"name": "r²SCAN+rVV10", "program": "dft", "known_error": "On compounds of Ce, Yb and the actinides in our tests, it told rightly whether a magnet has a net moment or is an antiferromagnet in 29 of 41, and gave moments to 30 of 43 that have no magnetic order. Its competing phases and elements may have used any of our builds. Put on one zero, their energies agreed within 0.13 meV per atom in nine of ten, but about one magnetic run in fifty ended in another state."}, "notes": ["The moments are spins alone, and a site's is that within a sphere whose radius is about 0.4 of its atom's shortest bond.", "A label such as Te1 counts that element's sites, in the structure's order.", "The values with spin–orbit coupling rest on a further run, with no atom moved and the spins started along c. All the others leave it out.", "Few compounds of Pa have been made, so a missing competing phase is likelier than usual.", "A partly filled 5f shell has several states in r²SCAN, and a calculation can end in one that is up to 0.1 eV per atom above the lowest, with another gap and another ranking of the magnetic orders. In our tests, r²SCAN's volumes for metals with moments on uranium, plutonium or americium ran from 6% too small to 15% too large.", "The ground state's band edges weren't searched for again with spin–orbit coupling, so its gap with that may be too wide. The ground state's two gaps alone don't show whether spin–orbit coupling has inverted the bands."], "caution": "Some of these results are doubtful; see the notes after them.", "structure": {"cell": {"a": 8.625, "c": 22.883}, "sites": [["Na", "3a", 0, 0, 0], ["Na", "9e", 0.5, 0, 0], ["Sc", "3b", 0, 0, 0.5], ["Pa", "9d", 0.5, 0, 0.5], ["Te", "6c", 0, 0, 0.2493], ["Te", "18h", 0.1596, 0.8404, 0.5788]], "relaxed_in": "r²SCAN+rVV10", "starting_structure": "a calculated one from the Alexandria database"}, "values": {"magnetic_order": "antiferromagnetic", "kind_of_order_is_decided_in_this_method": true, "net_moment_μB_per_formula_unit": 0.0, "site_moments_μB": {"Sc": [0.18, -0.18], "Pa": [1.43, -1.43], "Te1": [0.04, -0.04]}, "with_spin_orbit": {"sizes_of_spin_moments_μB": {"Sc": 0.19, "Pa": 1.32}}, "without_it_on_the_same_k_points": {"sizes_of_spin_moments_μB": {"Sc": 0.18, "Pa": 1.43}}}, "ground_state": {"method": "r²SCAN+rVV10", "program": "dft", "energy_above_hull_meV_per_atom": 15}, "notes_on_the_results": {"notes": ["By their coarse meshes of k-points, the list's energies can be several meV off.", "The moments on protactinium are the spins alone, without the orbital moment, which opposes the spin and is usually as large or larger. The real moments on protactinium, and their order, may be quite different, and in many such metals they vanish.", "Spins are parallel out to 7.47 Å, and opposed in all of the Pa–Pa pairs at 8.02 Å and in none at 8.62 Å. The spins form alternating (001) layers, 7.6 Å apart.", "This is the lowest state found from seven collinear starts. The list's distances and energies, per Pa, are from rougher runs with fewer k-points, on the structure relaxed from parallel spins. With the full k-points, and relaxed only where that promised a gain, this state lies 7.9 meV per Pa below parallel spins. Relaxing this order promised next to no gain, so its structure is the one to which the parallel start relaxed. The list leaves out further states, from +143 up.", "In r²SCAN+rVV10, a gap as narrow as this crystal's is often half the real one, or less."]}}